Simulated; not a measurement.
{"material": "amorphous Ga₀.₈Si₀.₂O₁.₆ on GaN", "family": "amorphous insulators on GaN and silicon carbide", "design": {"channel": "GaN", "host": "Ga", "guest": "Si", "share": 0.2, "nitrogen": 0}, "what": "one periodic stack of amorphous Ga₀.₈Si₀.₂O₁.₆ and GaN(0001), with two interfaces", "formula": "Ga160H18N120O89Si10", "method": "Quenched from the melt with the learned potential PET-MAD, and partly relaxed in r²SCAN with the channel's inner planes held. The barriers use this stack's line-up, HSE06 edges for the channel, and dielectric-dependent PBE0 edges for the vibrating glass. The channel is two mirrored halves, whose backs are capped with hydrogen and face each other across a gap.", "check_against_measurements": {"summary": "Barriers for holes were compared with 18 photoemission values from three groups, mostly of simple oxides on GaN. A change of insulator within one group's values was 0.63 eV off, against 1.03 eV for predicting no change, but among the metal oxides alone it was hardly better than predicting no change. Barriers for electrons failed the same check (1.6 eV off, no better than no change), and oxynitrides, the interface's own dipole and the other properties are unchecked.", "properties": {"barrier for holes": {"bar": "missed, with an error in a change of 0.63 eV, where 0.5 was allowed and predicting no change gives 1.03", "least_change_taken_as_resolved": "0.65 eV"}}, "failed": {"barrier for electrons": "an error in a change of 1.63 eV, against a bar of 0.50 and 1.60 for predicting no change"}}, "known_limit": "Against 12 measured cases on GaN and SiC, ten of this method's conduction edges were within about 0.8 eV, as often high as low. MgO's was about 3 eV too low, and that of an oxide of Al and Ti 1.5 eV too high. So a change in the barrier for electrons between insulators was no better than predicting none.", "caveats": ["By our own rule, a cell is partly crystallised if its cations' strongest Bragg peak is over half a perfect crystal's. Glassy ones have 0.15 to 0.4 of it, and some lie between.", "The hybrid's gaps of these glasses can miss those of real films by about 2 eV either way. Silica's is 9.9 eV against a measured 8.9 (Afanas'ev and Stesmans, 2000), and MgO's barriers on GaN are 2.3 eV for holes and 0.1 for electrons, against a measured 1.2 and 2.8 (Supardan and colleagues, 2019)."], "against_photoemission": "This very pair wasn't compared. In the check's Ga₂O₃ on GaN, the insulator's conduction edge over the channel's valence edge is 0.38 eV below one group's measured value, and the barrier for holes is within 0.1 eV of one group's measured value. This design may miss by another amount.", "quench_ps": 13.8, "partly_crystallised": false, "strongest_bragg_peak_of_the_cations": 0.296, "barriers_ev": {"electrons": 0.663, "holes": 1.822}, "r2scan_gap_at_one_k_point_ev": 1.955, "largest_force_left_ev_angstrom": 0.111, "structure_from_learned_potential": {"lattice_angstrom": [[9.567, 5.524, 0.0], [-9.567, 5.524, 0.0], [0.0, 0.0, 49.038]], "sites_fractional": [["Ga", 0.0025, 0.4906, 0.5712], ["Ga", 0.1595, 0.8235, 0.5717], ["Ga", 0.9992, 0.9938, 0.573], ["Ga", 0.1659, 0.3233, 0.5718], ["Ga", 0.3337, 0.6626, 0.5703], ["Ga", 0.3338, 0.1598, 0.5726], ["Ga", 0.4978, 0.4905, 0.571], ["Ga", 0.6659, 0.8248, 0.5707], ["Ga", 0.4983, 0.9948, 0.573], ["Ga", 0.669, 0.3306, 0.5735], ["Ga", 0.8286, 0.6566, 0.5735], ["Ga", 0.8303, 0.1614, 0.5718], ["N", 0.1665, 0.661, 0.5586], ["N", 0.3289, 0.9908, 0.5597], ["N", 0.1663, 0.1578, 0.5589], ["N", 0.33, 0.4931, 0.5587], ["N", 0.501, 0.8299, 0.5587], ["N", 0.5011, 0.3265, 0.559], ["N", 0.6639, 0.6576, 0.5583], ["N", 0.8321, 0.995, 0.5597], ["N", 0.6653, 0.163, 0.5593], ["N", 0.8377, 0.4952, 0.5594], ["N", 0.994, 0.8249, 0.5593], ["N", 0.9993, 0.3232, 0.5586], ["Ga", 0.1665, 0.6662, 0.5189], ["Ga", 0.3329, 0.999, 0.5197], ["Ga", 0.1667, 0.1652, 0.5194], ["Ga", 0.3328, 0.4989, 0.519], ["Ga", 0.5005, 0.8337, 0.5191], ["Ga", 0.5005, 0.3322, 0.5194], ["Ga", 0.6668, 0.6653, 0.519], ["Ga", 0.8337, 0.9997, 0.5195], ["Ga", 0.6665, 0.1667, 0.5196], ["Ga", 0.8338, 0.4996, 0.5197], ["Ga", 0.9988, 0.8321, 0.5196], ["Ga", 0.0, 0.3319, 0.5191], ["N", 0.0, 0.5, 0.5061], ["N", 0.1667, 0.8333, 0.5061], ["N", 0.0, 0.0, 0.5061], ["N", 0.1667, 0.3333, 0.5061], ["N", 0.3333, 0.6667, 0.5061], ["N", 0.3333, 0.1667, 0.5061], ["N", 0.5, 0.5, 0.5061], ["N", 0.6667, 0.8333, 0.5061], ["N", 0.5, 0.0, 0.5061], ["N", 0.6667, 0.3333, 0.5061], ["N", 0.8333, 0.6667, 0.5061], ["N", 0.8333, 0.1667, 0.5061], ["Ga", 0.0, 0.5, 0.4662], ["Ga", 0.1667, 0.8333, 0.4662], ["Ga", 0.0, 0.0, 0.4662], ["Ga", 0.1667, 0.3333, 0.4662], ["Ga", 0.3333, 0.6667, 0.4662], ["Ga", 0.3333, 0.1667, 0.4662], ["Ga", 0.5, 0.5, 0.4662], ["Ga", 0.6667, 0.8333, 0.4662], ["Ga", 0.5, 0.0, 0.4662], ["Ga", 0.6667, 0.3333, 0.4662], ["Ga", 0.8333, 0.6667, 0.4662], ["Ga", 0.8333, 0.1667, 0.4662], ["N", 0.1667, 0.6667, 0.4532], ["N", 0.3333, 1.0, 0.4532], ["N", 0.1667, 0.1667, 0.4532], ["N", 0.3333, 0.5, 0.4532], ["N", 0.5, 0.8333, 0.4532], ["N", 0.5, 0.3333, 0.4532], ["N", 0.6667, 0.6667, 0.4532], ["N", 0.8333, 1.0, 0.4532], ["N", 0.6667, 0.1667, 0.4532], ["N", 0.8333, 0.5, 0.4532], ["N", 0.0, 0.8333, 0.4532], ["N", 1.0, 0.3333, 0.4532], ["Ga", 0.1667, 0.6667, 0.4133], ["Ga", 0.3333, 1.0, 0.4133], ["Ga", 0.1667, 0.1667, 0.4133], ["Ga", 0.3333, 0.5, 0.4133], ["Ga", 0.5, 0.8333, 0.4133], ["Ga", 0.5, 0.3333, 0.4133], ["Ga", 0.6667, 0.6667, 0.4133], ["Ga", 0.8333, 1.0, 0.4133], ["Ga", 0.6667, 0.1667, 0.4133], ["Ga", 0.8333, 0.5, 0.4133], ["Ga", 0.0, 0.8333, 0.4133], ["Ga", 1.0, 0.3333, 0.4133], ["N", 0.0, 0.5, 0.4002], ["N", 0.1667, 0.8333, 0.4002], ["N", 0.0, 0.0, 0.4002], ["N", 0.1667, 0.3333, 0.4002], ["N", 0.3333, 0.6667, 0.4002], ["N", 0.3333, 0.1667, 0.4002], ["N", 0.5, 0.5, 0.4002], ["N", 0.6667, 0.8333, 0.4002], ["N", 0.5, 0.0, 0.4002], ["N", 0.6667, 0.3333, 0.4002], ["N", 0.8333, 0.6667, 0.4002], ["N", 0.8333, 0.1667, 0.4002], ["Ga", 0.0, 0.5, 0.3603], ["Ga", 0.1667, 0.8333, 0.3603], ["Ga", 0.0, 0.0, 0.3603], ["Ga", 0.1667, 0.3333, 0.3603], ["Ga", 0.3333, 0.6667, 0.3603], ["Ga", 0.3333, 0.1667, 0.3603], ["Ga", 0.5, 0.5, 0.3603], ["Ga", 0.6667, 0.8333, 0.3603], ["Ga", 0.5, 0.0, 0.3603], ["Ga", 0.6667, 0.3333, 0.3603], ["Ga", 0.8333, 0.6667, 0.3603], ["Ga", 0.8333, 0.1667, 0.3603], ["N", 0.1667, 0.6667, 0.3473], ["N", 0.3333, 1.0, 0.3473], ["N", 0.1667, 0.1667, 0.3473], ["N", 0.3333, 0.5, 0.3473], ["N", 0.5, 0.8333, 0.3473], ["N", 0.5, 0.3333, 0.3473], ["N", 0.6667, 0.6667, 0.3473], ["N", 0.8333, 1.0, 0.3473], ["N", 0.6667, 0.1667, 0.3473], ["N", 0.8333, 0.5, 0.3473], ["N", 0.0, 0.8333, 0.3473], ["N", 1.0, 0.3333, 0.3473], ["H", 0.3333, 1.0, 0.3265], ["H", 0.1667, 0.1667, 0.3265], ["H", 0.3333, 0.5, 0.3265], ["H", 0.5, 0.8333, 0.3265], ["H", 0.6667, 0.6667, 0.3265], ["H", 0.6667, 0.1667, 0.3265], ["H", 0.8333, 0.5, 0.3265], ["H", 0.0, 0.8333, 0.3265], ["H", 1.0, 0.3333, 0.3265], ["Ga", 0.9963, 0.5019, 0.0018], ["Ga", 0.1718, 0.8415, 0.0024], ["Ga", 1.0, 0.0, 0.9989], ["Ga", 0.1633, 0.3297, 0.0009], ["Ga", 0.3314, 0.6637, 0.0018], ["Ga", 0.3357, 0.1672, 0.9999], ["Ga", 0.4928, 0.4998, 0.9971], ["Ga", 0.6661, 0.8325, 0.9993], ["Ga", 0.5023, 0.9997, 0.0028], ["Ga", 0.669, 0.3346, 0.9999], ["Ga", 0.8297, 0.6644, 0.9994], ["Ga", 0.8329, 0.1641, 0.9989], ["N", 0.1659, 0.669, 0.0132], ["N", 0.3371, 0.0034, 0.015], ["N", 0.169, 0.1672, 0.013], ["N", 0.3287, 0.4969, 0.0138], ["N", 0.4965, 0.8298, 0.0137], ["N", 0.5015, 0.3375, 0.0115], ["N", 0.6616, 0.6631, 0.0119], ["N", 0.8335, 0.9994, 0.0133], ["N", 0.6695, 0.1675, 0.0132], ["N", 0.8324, 0.5014, 0.0146], ["N", 0.9991, 0.8326, 0.0122], ["N", 0.9972, 0.3333, 0.0123], ["Ga", 0.1668, 0.667, 0.0533], ["Ga", 0.334, 0.0009, 0.0539], ["Ga", 0.1671, 0.1663, 0.0527], ["Ga", 0.3335, 0.4992, 0.0532], ["Ga", 0.5001, 0.8326, 0.0533], ["Ga", 0.5005, 0.3346, 0.0519], ["Ga", 0.6655, 0.6657, 0.052], ["Ga", 0.8334, 0.9999, 0.0526], ["Ga", 0.668, 0.1676, 0.0529], ["Ga", 0.8329, 0.5004, 0.0534], ["Ga", 0.999, 0.8331, 0.0525], ["Ga", 0.9992, 0.3327, 0.0527], ["N", 0.0, 0.5, 0.066], ["N", 0.1667, 0.8333, 0.066], ["N", 0.0, 0.0, 0.066], ["N", 0.1667, 0.3333, 0.066], ["N", 0.3333, 0.6667, 0.066], ["N", 0.3333, 0.1667, 0.066], ["N", 0.5, 0.5, 0.066], ["N", 0.6667, 0.8333, 0.066], ["N", 0.5, 0.0, 0.066], ["N", 0.6667, 0.3333, 0.066], ["N", 0.8333, 0.6667, 0.066], ["N", 0.8333, 0.1667, 0.066], ["Ga", 0.0, 0.5, 0.1059], ["Ga", 0.1667, 0.8333, 0.1059], ["Ga", 0.0, 0.0, 0.1059], ["Ga", 0.1667, 0.3333, 0.1059], ["Ga", 0.3333, 0.6667, 0.1059], ["Ga", 0.3333, 0.1667, 0.1059], ["Ga", 0.5, 0.5, 0.1059], ["Ga", 0.6667, 0.8333, 0.1059], ["Ga", 0.5, 0.0, 0.1059], ["Ga", 0.6667, 0.3333, 0.1059], ["Ga", 0.8333, 0.6667, 0.1059], ["Ga", 0.8333, 0.1667, 0.1059], ["N", 0.1667, 0.6667, 0.119], ["N", 0.3333, 1.0, 0.119], ["N", 0.1667, 0.1667, 0.119], ["N", 0.3333, 0.5, 0.119], ["N", 0.5, 0.8333, 0.119], ["N", 0.5, 0.3333, 0.119], ["N", 0.6667, 0.6667, 0.119], ["N", 0.8333, 1.0, 0.119], ["N", 0.6667, 0.1667, 0.119], ["N", 0.8333, 0.5, 0.119], ["N", 0.0, 0.8333, 0.119], ["N", 1.0, 0.3333, 0.119], ["Ga", 0.1667, 0.6667, 0.1589], ["Ga", 0.3333, 1.0, 0.1589], ["Ga", 0.1667, 0.1667, 0.1589], ["Ga", 0.3333, 0.5, 0.1589], ["Ga", 0.5, 0.8333, 0.1589], ["Ga", 0.5, 0.3333, 0.1589], ["Ga", 0.6667, 0.6667, 0.1589], ["Ga", 0.8333, 1.0, 0.1589], ["Ga", 0.6667, 0.1667, 0.1589], ["Ga", 0.8333, 0.5, 0.1589], ["Ga", 0.0, 0.8333, 0.1589], ["Ga", 1.0, 0.3333, 0.1589], ["N", 0.0, 0.5, 0.1719], ["N", 0.1667, 0.8333, 0.1719], ["N", 0.0, 0.0, 0.1719], ["N", 0.1667, 0.3333, 0.1719], ["N", 0.3333, 0.6667, 0.1719], ["N", 0.3333, 0.1667, 0.1719], ["N", 0.5, 0.5, 0.1719], ["N", 0.6667, 0.8333, 0.1719], ["N", 0.5, 0.0, 0.1719], ["N", 0.6667, 0.3333, 0.1719], ["N", 0.8333, 0.6667, 0.1719], ["N", 0.8333, 0.1667, 0.1719], ["Ga", 0.0, 0.5, 0.2118], ["Ga", 0.1667, 0.8333, 0.2118], ["Ga", 0.0, 0.0, 0.2118], ["Ga", 0.1667, 0.3333, 0.2118], ["Ga", 0.3333, 0.6667, 0.2118], ["Ga", 0.3333, 0.1667, 0.2118], ["Ga", 0.5, 0.5, 0.2118], ["Ga", 0.6667, 0.8333, 0.2118], ["Ga", 0.5, 0.0, 0.2118], ["Ga", 0.6667, 0.3333, 0.2118], ["Ga", 0.8333, 0.6667, 0.2118], ["Ga", 0.8333, 0.1667, 0.2118], ["N", 0.1667, 0.6667, 0.2249], ["N", 0.3333, 1.0, 0.2249], ["N", 0.1667, 0.1667, 0.2249], ["N", 0.3333, 0.5, 0.2249], ["N", 0.5, 0.8333, 0.2249], ["N", 0.5, 0.3333, 0.2249], ["N", 0.6667, 0.6667, 0.2249], ["N", 0.8333, 1.0, 0.2249], ["N", 0.6667, 0.1667, 0.2249], ["N", 0.8333, 0.5, 0.2249], ["N", 0.0, 0.8333, 0.2249], ["N", 1.0, 0.3333, 0.2249], ["H", 0.3333, 1.0, 0.2457], ["H", 0.1667, 0.1667, 0.2457], ["H", 0.3333, 0.5, 0.2457], ["H", 0.5, 0.8333, 0.2457], ["H", 0.6667, 0.6667, 0.2457], ["H", 0.6667, 0.1667, 0.2457], ["H", 0.8333, 0.5, 0.2457], ["H", 0.0, 0.8333, 0.2457], ["H", 1.0, 0.3333, 0.2457], ["Ga", 0.935, 0.2524, 0.8103], ["O", 0.0157, 0.8362, 0.734], ["O", 0.9948, 0.54, 0.9633], ["O", 0.5848, 0.1467, 0.6552], ["Si", 0.3989, 0.5272, 0.6759], ["Ga", 0.1525, 0.7807, 0.7368], ["O", 0.6449, 0.834, 0.9634], ["O", 0.6414, 0.2093, 0.884], ["Ga", 0.1725, 0.567, 0.8329], ["O", 0.3843, 0.0123, 0.9194], ["Ga", 0.0837, 0.7857, 0.8185], ["O", 0.9973, 0.1186, 0.9081], ["Ga", 0.9996, 0.1476, 0.9456], ["O", 0.1034, 0.8932, 0.8875], ["O", 0.8711, 0.0176, 0.7461], ["O", 0.7957, 0.4212, 0.8567], ["O", 0.5287, 0.3792, 0.7839], ["O", 0.9043, 0.5276, 0.6425], ["O", 0.7258, 0.97, 0.6491], ["O", 0.0218, 0.0184, 0.9627], ["Ga", 0.1722, 0.6544, 0.6228], ["Si", 0.2883, 0.4781, 0.9492], ["Ga", 0.0324, 0.0017, 0.8835], ["Ga", 0.8068, 0.3746, 0.8922], ["O", 0.0423, 0.1457, 0.8033], ["O", 0.4223, 0.841, 0.6717], ["O", 0.7838, 0.6226, 0.6096], ["O", 0.281, 0.1475, 0.8047], ["O", 0.3672, 0.665, 0.8324], ["O", 0.5783, 0.2991, 0.7008], ["O", 0.7215, 0.3533, 0.9642], ["O", 0.357, 0.1387, 0.964], ["O", 0.7719, 0.1043, 0.7908], ["O", 0.0365, 0.8558, 0.7884], ["O", 0.6899, 0.351, 0.6104], ["Ga", 0.6553, 0.9121, 0.7912], ["O", 0.7847, 0.5747, 0.7962], ["O", 0.1658, 0.6944, 0.9144], ["Ga", 0.4184, 0.8678, 0.8378], ["O", 0.5092, 0.0071, 0.9643], ["Si", 0.6395, 0.548, 0.7801], ["O", 0.2982, 0.8741, 0.7596], ["O", 0.3425, 0.6758, 0.6089], ["O", 0.8497, 0.9123, 0.8673], ["O", 0.1513, 0.2841, 0.6096], ["O", 0.9775, 0.3154, 0.6621], ["Ga", 0.182, 0.2544, 0.8287], ["O", 0.2394, 0.9567, 0.651], ["O", 0.7607, 0.1385, 0.7059], ["O", 0.5749, 0.9186, 0.7556], ["O", 0.1082, 0.379, 0.8309], ["Ga", 0.8589, 0.5186, 0.8248], ["O", 0.6118, 0.6147, 0.8509], ["O", 0.2934, 0.4284, 0.6526], ["O", 0.6591, 0.9981, 0.9111], ["O", 0.9219, 0.7125, 0.8399], ["O", 0.1325, 0.1256, 0.7507], ["Ga", 0.5253, 0.0265, 0.8969], ["O", 0.4613, 0.4793, 0.6083], ["O", 0.4705, 0.8811, 0.7997], ["O", 0.0567, 0.4786, 0.6073], ["O", 0.4049, 0.2538, 0.6574], ["Ga", 0.1462, 0.534, 0.8992], ["O", 0.0072, 0.3423, 0.7754], ["O", 0.8762, 0.1795, 0.8492], ["O", 0.3965, 0.876, 0.8762], ["Si", 0.7556, 0.4918, 0.6293], ["O", 0.6556, 0.4703, 0.6554], ["Ga", 0.6663, 0.9862, 0.9469], ["Ga", 0.1655, 0.6851, 0.9503], ["Ga", 0.5918, 0.8495, 0.6735], ["O", 0.1641, 0.6224, 0.66], ["Ga", 0.9683, 0.4319, 0.7431], ["O", 0.5228, 0.6652, 0.6581], ["O", 0.838, 0.1432, 0.9605], ["O", 0.838, 0.1774, 0.6103], ["Ga", 0.4804, 0.5861, 0.8263], ["Si", 0.2868, 0.7091, 0.684], ["O", 0.4749, 0.4582, 0.6922], ["Ga", 0.0721, 0.8864, 0.6353], ["Si", 0.4355, 0.2835, 0.8097], ["O", 0.7724, 0.323, 0.7483], ["O", 0.9014, 0.4446, 0.7043], ["O", 0.8373, 0.4964, 0.9187], ["O", 0.732, 0.8705, 0.8203], ["Si", 0.4529, 0.9482, 0.7706], ["O", 0.1471, 0.6189, 0.8671], ["O", 0.9826, 0.9641, 0.6101], ["Si", 0.831, 0.5027, 0.9511], ["Ga", 0.709, 0.9768, 0.7272], ["Ga", 0.3248, 0.314, 0.6286], ["O", 0.1199, 0.7758, 0.6087], ["O", 0.426, 0.4841, 0.9614], ["Ga", 0.953, 0.2093, 0.6939], ["Ga", 0.0012, 0.2309, 0.8783], ["Ga", 0.7237, 0.2857, 0.7107], ["O", 0.1986, 0.7357, 0.706], ["O", 0.0157, 0.6148, 0.7538], ["Ga", 0.6632, 0.229, 0.8452], ["O", 0.2798, 0.6147, 0.9638], ["Ga", 0.2051, 0.8118, 0.8798], ["Ga", 0.7025, 0.2236, 0.7796], ["O", 0.1491, 0.331, 0.9614], ["O", 0.6571, 0.8334, 0.7053], ["Ga", 0.0131, 0.309, 0.6251], ["O", 0.5067, 0.0102, 0.6097], ["O", 0.6555, 0.7937, 0.6083], ["O", 0.5198, 0.2415, 0.8299], ["O", 0.9774, 0.3647, 0.8958], ["Ga", 0.0169, 0.2063, 0.7552], ["O", 0.8176, 0.6318, 0.9627], ["O", 0.126, 0.178, 0.8632], ["O", 0.562, 0.6298, 0.792], ["O", 0.0489, 0.6003, 0.8131], ["O", 0.9086, 0.82, 0.6541], ["Ga", 0.0033, 0.9898, 0.7238], ["Ga", 0.6679, 0.089, 0.6313], ["O", 0.006, 0.0797, 0.6934], ["Ga", 0.9033, 0.6964, 0.762], ["O", 0.2446, 0.8631, 0.8373], ["Ga", 0.4865, 0.6466, 0.6215], ["Ga", 0.8163, 0.8773, 0.6321], ["O", 0.0367, 0.3214, 0.725], ["Ga", 0.9766, 0.4849, 0.6706], ["O", 0.3264, 0.5927, 0.6951], ["O", 0.7922, 0.3204, 0.8117], ["O", 0.3395, 0.1707, 0.6098], ["Si", 0.3723, 0.0141, 0.9514], ["Ga", 0.7833, 0.7544, 0.8441], ["Si", 0.5341, 0.3661, 0.6766], ["Ga", 0.4109, 0.0941, 0.6398], ["O", 0.6054, 0.024, 0.8439], ["O", 0.7196, 0.6225, 0.752], ["O", 0.2598, 0.4836, 0.9172], ["O", 0.2325, 0.8616, 0.9645], ["O", 0.5171, 0.1138, 0.7734], ["Ga", 0.1209, 0.0488, 0.7845], ["O", 0.3741, 0.383, 0.8245], ["Ga", 0.754, 0.9917, 0.8492]]}, "structure_after_r2scan": {"lattice_angstrom": [[9.567, 5.524, 0.0], [-9.567, 5.524, 0.0], [0.0, 0.0, 49.038]], "sites_fractional": [["Ga", 0.003, 0.4947, 0.5711], ["Ga", 0.1603, 0.8281, 0.5716], ["Ga", 0.0002, 0.998, 0.5728], ["Ga", 0.1665, 0.3275, 0.5719], ["Ga", 0.3342, 0.6667, 0.5703], ["Ga", 0.3345, 0.1642, 0.5727], ["Ga", 0.4985, 0.4948, 0.5711], ["Ga", 0.6671, 0.8291, 0.5707], ["Ga", 0.4992, 0.9992, 0.573], ["Ga", 0.6693, 0.3347, 0.5737], ["Ga", 0.8289, 0.6601, 0.5731], ["Ga", 0.8308, 0.1657, 0.5718], ["N", 0.1671, 0.665, 0.5586], ["N", 0.3301, 0.9952, 0.5598], ["N", 0.1673, 0.1622, 0.5589], ["N", 0.3306, 0.497, 0.5588], ["N", 0.5019, 0.8338, 0.5589], ["N", 0.5017, 0.3307, 0.5592], ["N", 0.6644, 0.6614, 0.5583], ["N", 0.833, 0.9992, 0.5597], ["N", 0.6659, 0.1673, 0.5594], ["N", 0.8378, 0.4983, 0.5593], ["N", 0.9945, 0.8286, 0.5592], ["N", 0.9999, 0.3271, 0.5586], ["Ga", 0.1665, 0.6665, 0.5189], ["Ga", 0.333, 0.9993, 0.5198], ["Ga", 0.1668, 0.1655, 0.5194], ["Ga", 0.3328, 0.4991, 0.5191], ["Ga", 0.5006, 0.834, 0.5192], ["Ga", 0.5006, 0.3326, 0.5195], ["Ga", 0.6667, 0.6655, 0.519], ["Ga", 0.8338, 0.0, 0.5195], ["Ga", 0.6665, 0.1671, 0.5197], ["Ga", 0.8337, 0.4998, 0.5196], ["Ga", 0.9987, 0.8322, 0.5196], ["Ga", 0.0001, 0.3322, 0.519], ["N", 0.0, 0.5, 0.5061], ["N", 0.1667, 0.8333, 0.5061], ["N", 0.0, 0.0, 0.5061], ["N", 0.1667, 0.3333, 0.5061], ["N", 0.3333, 0.6667, 0.5061], ["N", 0.3333, 0.1667, 0.5061], ["N", 0.5, 0.5, 0.5061], ["N", 0.6667, 0.8333, 0.5061], ["N", 0.5, 0.0, 0.5061], ["N", 0.6667, 0.3333, 0.5061], ["N", 0.8333, 0.6667, 0.5061], ["N", 0.8333, 0.1667, 0.5061], ["Ga", 0.0, 0.5, 0.4662], ["Ga", 0.1667, 0.8333, 0.4662], ["Ga", 0.0, 0.0, 0.4662], ["Ga", 0.1667, 0.3333, 0.4662], ["Ga", 0.3333, 0.6667, 0.4662], ["Ga", 0.3333, 0.1667, 0.4662], ["Ga", 0.5, 0.5, 0.4662], ["Ga", 0.6667, 0.8333, 0.4662], ["Ga", 0.5, 0.0, 0.4662], ["Ga", 0.6667, 0.3333, 0.4662], ["Ga", 0.8333, 0.6667, 0.4662], ["Ga", 0.8333, 0.1667, 0.4662], ["N", 0.1667, 0.6667, 0.4532], ["N", 0.3333, 1.0, 0.4532], ["N", 0.1667, 0.1667, 0.4532], ["N", 0.3333, 0.5, 0.4532], ["N", 0.5, 0.8333, 0.4532], ["N", 0.5, 0.3333, 0.4532], ["N", 0.6667, 0.6667, 0.4532], ["N", 0.8333, 1.0, 0.4532], ["N", 0.6667, 0.1667, 0.4532], ["N", 0.8333, 0.5, 0.4532], ["N", 0.0, 0.8333, 0.4532], ["N", 1.0, 0.3333, 0.4532], ["Ga", 0.1667, 0.6667, 0.4133], ["Ga", 0.3333, 1.0, 0.4133], ["Ga", 0.1667, 0.1667, 0.4133], ["Ga", 0.3333, 0.5, 0.4133], ["Ga", 0.5, 0.8333, 0.4133], ["Ga", 0.5, 0.3333, 0.4133], ["Ga", 0.6667, 0.6667, 0.4133], ["Ga", 0.8333, 1.0, 0.4133], ["Ga", 0.6667, 0.1667, 0.4133], ["Ga", 0.8333, 0.5, 0.4133], ["Ga", 0.0, 0.8333, 0.4133], ["Ga", 1.0, 0.3333, 0.4133], ["N", 0.0, 0.5, 0.4002], ["N", 0.1667, 0.8333, 0.4002], ["N", 0.0, 0.0, 0.4002], ["N", 0.1667, 0.3333, 0.4002], ["N", 0.3333, 0.6667, 0.4002], ["N", 0.3333, 0.1667, 0.4002], ["N", 0.5, 0.5, 0.4002], ["N", 0.6667, 0.8333, 0.4002], ["N", 0.5, 0.0, 0.4002], ["N", 0.6667, 0.3333, 0.4002], ["N", 0.8333, 0.6667, 0.4002], ["N", 0.8333, 0.1667, 0.4002], ["Ga", 0.0, 0.5, 0.3603], ["Ga", 0.1667, 0.8333, 0.3603], ["Ga", 0.0, 0.0, 0.3603], ["Ga", 0.1667, 0.3333, 0.3603], ["Ga", 0.3333, 0.6667, 0.3603], ["Ga", 0.3333, 0.1667, 0.3603], ["Ga", 0.5, 0.5, 0.3603], ["Ga", 0.6667, 0.8333, 0.3603], ["Ga", 0.5, 0.0, 0.3603], ["Ga", 0.6667, 0.3333, 0.3603], ["Ga", 0.8333, 0.6667, 0.3603], ["Ga", 0.8333, 0.1667, 0.3603], ["N", 0.1667, 0.6667, 0.3473], ["N", 0.3333, 1.0, 0.3473], ["N", 0.1667, 0.1667, 0.3473], ["N", 0.3333, 0.5, 0.3473], ["N", 0.5, 0.8333, 0.3473], ["N", 0.5, 0.3333, 0.3473], ["N", 0.6667, 0.6667, 0.3473], ["N", 0.8333, 1.0, 0.3473], ["N", 0.6667, 0.1667, 0.3473], ["N", 0.8333, 0.5, 0.3473], ["N", 0.0, 0.8333, 0.3473], ["N", 1.0, 0.3333, 0.3473], ["H", 0.3333, 1.0, 0.3265], ["H", 0.1667, 0.1667, 0.3265], ["H", 0.3333, 0.5, 0.3265], ["H", 0.5, 0.8333, 0.3265], ["H", 0.6667, 0.6667, 0.3265], ["H", 0.6667, 0.1667, 0.3265], ["H", 0.8333, 0.5, 0.3265], ["H", 0.0, 0.8333, 0.3265], ["H", 1.0, 0.3333, 0.3265], ["Ga", 0.9971, 0.5038, 0.0015], ["Ga", 0.1728, 0.8434, 0.0024], ["Ga", 0.0007, 0.0025, 0.9986], ["Ga", 0.165, 0.3324, 0.0006], ["Ga", 0.3325, 0.6656, 0.0017], ["Ga", 0.3365, 0.1695, 1.0], ["Ga", 0.4938, 0.5017, 0.9969], ["Ga", 0.6667, 0.8349, 0.999], ["Ga", 0.5027, 0.0017, 0.0026], ["Ga", 0.6704, 0.3368, 0.9996], ["Ga", 0.8302, 0.6667, 0.9995], ["Ga", 0.8337, 0.1662, 0.9989], ["N", 0.1668, 0.6707, 0.0131], ["N", 0.3379, 0.0053, 0.015], ["N", 0.1697, 0.1695, 0.0129], ["N", 0.33, 0.499, 0.0137], ["N", 0.4973, 0.8319, 0.0136], ["N", 0.5031, 0.3397, 0.0114], ["N", 0.6619, 0.6654, 0.0117], ["N", 0.8343, 0.0014, 0.0131], ["N", 0.6702, 0.1694, 0.013], ["N", 0.8335, 0.5032, 0.0145], ["N", 0.0003, 0.8351, 0.0121], ["N", 0.9987, 0.3356, 0.0121], ["Ga", 0.1668, 0.6671, 0.0533], ["Ga", 0.3342, 0.0011, 0.054], ["Ga", 0.1671, 0.1665, 0.0527], ["Ga", 0.3335, 0.4993, 0.0531], ["Ga", 0.5001, 0.8329, 0.0532], ["Ga", 0.5006, 0.3348, 0.0519], ["Ga", 0.6654, 0.6658, 0.052], ["Ga", 0.8334, 0.0, 0.0525], ["Ga", 0.6681, 0.1677, 0.0529], ["Ga", 0.8329, 0.5005, 0.0534], ["Ga", 0.999, 0.8333, 0.0525], ["Ga", 0.9993, 0.3328, 0.0527], ["N", 0.0, 0.5, 0.066], ["N", 0.1667, 0.8333, 0.066], ["N", 0.0, 0.0, 0.066], ["N", 0.1667, 0.3333, 0.066], ["N", 0.3333, 0.6667, 0.066], ["N", 0.3333, 0.1667, 0.066], ["N", 0.5, 0.5, 0.066], ["N", 0.6667, 0.8333, 0.066], ["N", 0.5, 0.0, 0.066], ["N", 0.6667, 0.3333, 0.066], ["N", 0.8333, 0.6667, 0.066], ["N", 0.8333, 0.1667, 0.066], ["Ga", 0.0, 0.5, 0.1059], ["Ga", 0.1667, 0.8333, 0.1059], ["Ga", 0.0, 0.0, 0.1059], ["Ga", 0.1667, 0.3333, 0.1059], ["Ga", 0.3333, 0.6667, 0.1059], ["Ga", 0.3333, 0.1667, 0.1059], ["Ga", 0.5, 0.5, 0.1059], ["Ga", 0.6667, 0.8333, 0.1059], ["Ga", 0.5, 0.0, 0.1059], ["Ga", 0.6667, 0.3333, 0.1059], ["Ga", 0.8333, 0.6667, 0.1059], ["Ga", 0.8333, 0.1667, 0.1059], ["N", 0.1667, 0.6667, 0.119], ["N", 0.3333, 1.0, 0.119], ["N", 0.1667, 0.1667, 0.119], ["N", 0.3333, 0.5, 0.119], ["N", 0.5, 0.8333, 0.119], ["N", 0.5, 0.3333, 0.119], ["N", 0.6667, 0.6667, 0.119], ["N", 0.8333, 1.0, 0.119], ["N", 0.6667, 0.1667, 0.119], ["N", 0.8333, 0.5, 0.119], ["N", 0.0, 0.8333, 0.119], ["N", 1.0, 0.3333, 0.119], ["Ga", 0.1667, 0.6667, 0.1589], ["Ga", 0.3333, 1.0, 0.1589], ["Ga", 0.1667, 0.1667, 0.1589], ["Ga", 0.3333, 0.5, 0.1589], ["Ga", 0.5, 0.8333, 0.1589], ["Ga", 0.5, 0.3333, 0.1589], ["Ga", 0.6667, 0.6667, 0.1589], ["Ga", 0.8333, 1.0, 0.1589], ["Ga", 0.6667, 0.1667, 0.1589], ["Ga", 0.8333, 0.5, 0.1589], ["Ga", 0.0, 0.8333, 0.1589], ["Ga", 1.0, 0.3333, 0.1589], ["N", 0.0, 0.5, 0.1719], ["N", 0.1667, 0.8333, 0.1719], ["N", 0.0, 0.0, 0.1719], ["N", 0.1667, 0.3333, 0.1719], ["N", 0.3333, 0.6667, 0.1719], ["N", 0.3333, 0.1667, 0.1719], ["N", 0.5, 0.5, 0.1719], ["N", 0.6667, 0.8333, 0.1719], ["N", 0.5, 0.0, 0.1719], ["N", 0.6667, 0.3333, 0.1719], ["N", 0.8333, 0.6667, 0.1719], ["N", 0.8333, 0.1667, 0.1719], ["Ga", 0.0, 0.5, 0.2118], ["Ga", 0.1667, 0.8333, 0.2118], ["Ga", 0.0, 0.0, 0.2118], ["Ga", 0.1667, 0.3333, 0.2118], ["Ga", 0.3333, 0.6667, 0.2118], ["Ga", 0.3333, 0.1667, 0.2118], ["Ga", 0.5, 0.5, 0.2118], ["Ga", 0.6667, 0.8333, 0.2118], ["Ga", 0.5, 0.0, 0.2118], ["Ga", 0.6667, 0.3333, 0.2118], ["Ga", 0.8333, 0.6667, 0.2118], ["Ga", 0.8333, 0.1667, 0.2118], ["N", 0.1667, 0.6667, 0.2249], ["N", 0.3333, 1.0, 0.2249], ["N", 0.1667, 0.1667, 0.2249], ["N", 0.3333, 0.5, 0.2249], ["N", 0.5, 0.8333, 0.2249], ["N", 0.5, 0.3333, 0.2249], ["N", 0.6667, 0.6667, 0.2249], ["N", 0.8333, 1.0, 0.2249], ["N", 0.6667, 0.1667, 0.2249], ["N", 0.8333, 0.5, 0.2249], ["N", 0.0, 0.8333, 0.2249], ["N", 1.0, 0.3333, 0.2249], ["H", 0.3333, 1.0, 0.2457], ["H", 0.1667, 0.1667, 0.2457], ["H", 0.3333, 0.5, 0.2457], ["H", 0.5, 0.8333, 0.2457], ["H", 0.6667, 0.6667, 0.2457], ["H", 0.6667, 0.1667, 0.2457], ["H", 0.8333, 0.5, 0.2457], ["H", 0.0, 0.8333, 0.2457], ["H", 1.0, 0.3333, 0.2457], ["Ga", 0.9387, 0.2653, 0.8102], ["O", 0.0189, 0.8494, 0.7341], ["O", 0.9955, 0.5448, 0.9631], ["O", 0.5883, 0.1576, 0.6553], ["Si", 0.3996, 0.5373, 0.6759], ["Ga", 0.155, 0.7931, 0.7367], ["O", 0.6447, 0.838, 0.963], ["O", 0.6436, 0.2185, 0.8839], ["Ga", 0.1772, 0.5792, 0.8327], ["O", 0.3849, 0.018, 0.9193], ["Ga", 0.0868, 0.7976, 0.8185], ["O", 0.9992, 0.1282, 0.9081], ["Ga", 0.0013, 0.1534, 0.9456], ["O", 0.1084, 0.9052, 0.8874], ["O", 0.8731, 0.0312, 0.7459], ["O", 0.8, 0.4326, 0.8568], ["O", 0.533, 0.3933, 0.7843], ["O", 0.9045, 0.5365, 0.6425], ["O", 0.7278, 0.9787, 0.649], ["O", 0.0216, 0.0223, 0.9623], ["Ga", 0.1736, 0.6621, 0.6227], ["Si", 0.2914, 0.4836, 0.9489], ["Ga", 0.037, 0.0138, 0.8835], ["Ga", 0.8091, 0.3838, 0.892], ["O", 0.0462, 0.1585, 0.8036], ["O", 0.4234, 0.851, 0.6715], ["O", 0.7837, 0.6291, 0.6092], ["O", 0.2855, 0.1605, 0.8047], ["O", 0.3719, 0.6779, 0.8326], ["O", 0.5799, 0.3109, 0.701], ["O", 0.7218, 0.3585, 0.9637], ["O", 0.3569, 0.1417, 0.9641], ["O", 0.7759, 0.117, 0.7907], ["O", 0.0395, 0.869, 0.7886], ["O", 0.6896, 0.3578, 0.6106], ["Ga", 0.659, 0.9251, 0.7913], ["O", 0.7895, 0.5872, 0.7964], ["O", 0.1699, 0.7033, 0.9143], ["Ga", 0.4216, 0.8795, 0.8378], ["O", 0.5092, 0.0104, 0.9641], ["Si", 0.6442, 0.562, 0.7806], ["O", 0.3015, 0.8859, 0.7594], ["O", 0.3434, 0.6825, 0.6089], ["O", 0.8552, 0.9267, 0.8673], ["O", 0.1526, 0.2924, 0.6098], ["O", 0.9785, 0.326, 0.662], ["Ga", 0.1865, 0.2672, 0.8288], ["O", 0.2433, 0.9641, 0.6503], ["O", 0.7617, 0.1508, 0.7056], ["O", 0.579, 0.9315, 0.7556], ["O", 0.1122, 0.3912, 0.8307], ["Ga", 0.8635, 0.531, 0.825], ["O", 0.6168, 0.6287, 0.8515], ["O", 0.2947, 0.4382, 0.6526], ["O", 0.6598, 0.0044, 0.9109], ["O", 0.9259, 0.7251, 0.84], ["O", 0.1356, 0.1388, 0.7508], ["Ga", 0.5278, 0.036, 0.8969], ["O", 0.4634, 0.4873, 0.6085], ["O", 0.4741, 0.894, 0.7997], ["O", 0.0577, 0.4862, 0.6073], ["O", 0.406, 0.2633, 0.6578], ["Ga", 0.1507, 0.5438, 0.8989], ["O", 0.0093, 0.3546, 0.7753], ["O", 0.8795, 0.1924, 0.8492], ["O", 0.3994, 0.8861, 0.8762], ["Si", 0.7554, 0.4996, 0.6292], ["O", 0.6558, 0.4798, 0.6553], ["Ga", 0.6665, 0.9906, 0.9466], ["Ga", 0.1671, 0.689, 0.9501], ["Ga", 0.593, 0.8596, 0.6734], ["O", 0.1654, 0.6325, 0.66], ["Ga", 0.9704, 0.4438, 0.743], ["O", 0.5236, 0.675, 0.6582], ["O", 0.8387, 0.1467, 0.9605], ["O", 0.8393, 0.1854, 0.6103], ["Ga", 0.4847, 0.5984, 0.8269], ["Si", 0.2879, 0.7195, 0.6839], ["O", 0.4757, 0.4688, 0.6921], ["Ga", 0.0749, 0.8952, 0.6351], ["Si", 0.4397, 0.2966, 0.8099], ["O", 0.7747, 0.3346, 0.7483], ["O", 0.9035, 0.4566, 0.7043], ["O", 0.8385, 0.5044, 0.9185], ["O", 0.7356, 0.8832, 0.8204], ["Si", 0.4563, 0.9601, 0.7705], ["O", 0.1508, 0.6291, 0.8669], ["O", 0.9847, 0.9725, 0.61], ["Si", 0.832, 0.5085, 0.951], ["Ga", 0.7112, 0.9894, 0.7269], ["Ga", 0.3263, 0.3228, 0.6287], ["O", 0.1215, 0.7832, 0.6086], ["O", 0.4288, 0.4894, 0.9611], ["Ga", 0.9536, 0.2206, 0.6938], ["Ga", 0.004, 0.2411, 0.8783], ["Ga", 0.7257, 0.2983, 0.7107], ["O", 0.2001, 0.7468, 0.7059], ["O", 0.018, 0.6271, 0.7535], ["Ga", 0.6674, 0.2407, 0.8451], ["O", 0.2815, 0.6187, 0.9637], ["Ga", 0.2081, 0.8216, 0.8797], ["Ga", 0.7058, 0.2354, 0.7796], ["O", 0.1525, 0.3362, 0.9611], ["O", 0.6573, 0.8441, 0.7054], ["Ga", 0.0139, 0.3173, 0.625], ["O", 0.5083, 0.0185, 0.6098], ["O", 0.6578, 0.8007, 0.6084], ["O", 0.5241, 0.2537, 0.8299], ["O", 0.9807, 0.3757, 0.8955], ["Ga", 0.0205, 0.2198, 0.755], ["O", 0.8183, 0.6366, 0.9629], ["O", 0.1292, 0.189, 0.8631], ["O", 0.5681, 0.6446, 0.7928], ["O", 0.0532, 0.6128, 0.8131], ["O", 0.9131, 0.8312, 0.6543], ["Ga", 0.0065, 0.0035, 0.724], ["Ga", 0.6695, 0.0977, 0.6313], ["O", 0.0037, 0.0889, 0.6933], ["Ga", 0.907, 0.7095, 0.7621], ["O", 0.2479, 0.8747, 0.8372], ["Ga", 0.4882, 0.6547, 0.6215], ["Ga", 0.8189, 0.8858, 0.6322], ["O", 0.0377, 0.333, 0.7247], ["Ga", 0.9779, 0.4955, 0.6705], ["O", 0.3271, 0.6029, 0.6951], ["O", 0.7955, 0.3327, 0.8116], ["O", 0.341, 0.1794, 0.6099], ["Si", 0.3723, 0.0178, 0.9513], ["Ga", 0.788, 0.7677, 0.8444], ["Si", 0.5351, 0.3768, 0.6767], ["Ga", 0.4143, 0.1051, 0.6399], ["O", 0.6085, 0.0354, 0.8441], ["O", 0.7232, 0.6357, 0.7524], ["O", 0.2634, 0.4916, 0.9168], ["O", 0.233, 0.865, 0.9643], ["O", 0.5204, 0.1257, 0.7733], ["Ga", 0.1248, 0.0623, 0.7846], ["O", 0.3786, 0.3956, 0.825], ["Ga", 0.7583, 0.0048, 0.8492]]}, "definitions": "The barrier for holes is the channel's valence edge less the insulator's, and that for electrons is the insulator's conduction edge less the channel's. By our own rule, the glass's valence edge passes over one filled level for every 20 anions, which in oxides usually puts it 0.2 to 0.7 eV under the highest, and with nitrogen can put it further. Its conduction edge passes over up to as many empty levels that are spread over fewer than ten atoms.", "run_times": ["r²SCAN and HSE06 on the channel's crystal (4 atoms): 11 s on 16 vCPUs (Intel Xeon).", "melt, quench and vibrations of the glass with PET-MAD, 6 runs (117 atoms): 2,373 to 4,207 s each on 4 vCPUs (AMD EPYC).", "r²SCAN relaxation of the glass in the DFT code, 6 runs (117 atoms): 227 to 546 s each on 16 vCPUs (AMD EPYC, Intel Xeon).", "levels of the glass in the DFT code, once with HSE06 and twice with dielectric-dependent PBE0, 6 runs (117 atoms): 322 to 567 s each on 16 vCPUs (AMD EPYC).", "melt and quench of the insulator on the channel with PET-MAD, 10 runs (307 atoms): 1,453 to 2,042 s each on 16 vCPUs (AMD EPYC).", "r²SCAN relaxation of the stack in the DFT code, 10 runs (397 atoms): 385 to 1,086 s each on 16 vCPUs (AMD EPYC, Intel Xeon)."]}